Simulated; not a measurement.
{"formula": "Rb4SnO4", "space_group": "P-1", "property": "Seebeck coefficient against doping and temperature", "of": {"carriers": "holes"}, "method": {"name": "Boltzmann equation at a constant relaxation time, on r²SCAN's bands with spin–orbit coupling", "program": "The DFT code and BoltzTraP2 26.3.1", "known_error": "In our only tests with gaps over 1 eV in r²SCAN, on three oxides and TiCoSb, whose gaps reach 2.2 eV, it fell short of all 14 measured coefficients, typically by a third. Our checks add no k-points between the lines that a note describes, so a value can occasionally be off by several times what they show, above all where many bands cross near an edge, as in a supercell."}, "notes": ["Each mass is that of one parabolic band with as many holes and the same conductivity or Seebeck coefficient.", "The values without an axis are for grains of all orientations side by side. In so low a symmetry the axes are the conductivity's principal ones, which are found anew at each doping and temperature.", "While one sign of carrier conducts, the coefficient depends on how the relaxation time changes with energy, and not on its length. The second set of values has scattering in proportion to the density of states, which in doped crystals missed measurements by more, nearly always falling short, and sometimes had the wrong sign.", "Doping only moves the Fermi level in the static crystal's bands, which is crude at 10²¹ per cm³. Phonon drag and polarons are left out, and whether the crystal can be so doped or so heated isn't calculated.", "The remaining notes are on the crystal's structure and ground state.", "The gap in r²SCAN is typically 20 to 30% too narrow, by our tests."], "caution": "Some of these results are doubtful; see the notes after them.", "structure": {"cell": {"a": 6.787, "b": 6.816, "c": 10.127, "alpha": 71.57, "beta": 79.09, "gamma": 66.5}, "sites": [["Rb", "2i", 0.2139, 0.4658, 0.1217], ["Rb", "2i", 0.2371, 0.2633, 0.5318], ["Rb", "2i", 0.2572, 0.9114, 0.3374], ["Rb", "2i", 0.278, 0.0065, 0.9426], ["Sn", "2i", 0.2747, 0.6564, 0.7475], ["O", "2i", 0.039, 0.7999, 0.8745], ["O", "2i", 0.1266, 0.6632, 0.5957], ["O", "2i", 0.4497, 0.3529, 0.8505], ["O", "2i", 0.4613, 0.8348, 0.6881]], "relaxed_in": "r²SCAN", "starting_structure": "a measured one from the Crystallography Open Database"}, "values": {"net_doping_per_cm3": [1e+18, 1e+19, 1e+20, 1e+21], "seebeck_coefficient_microvolt_per_K": {"300 K": [702, 503, 307, 122], "600 K": [788, 590, 392, 196], "900 K": [840, 641, 443, 247]}, "seebeck_coefficient_with_scattering_by_density_of_states_microvolt_per_K": {"300 K": [625, 427, 231, 51], "600 K": [730, 531, 333, 137], "900 K": [788, 589, 391, 193]}, "seebeck_coefficient_by_axis_microvolt_per_K": {"best conducting": {"300 K": [701, 503, 307, 121], "600 K": [782, 584, 386, 189], "900 K": [827, 629, 431, 233]}, "second": {"300 K": [698, 499, 303, 117], "600 K": [788, 589, 391, 197], "900 K": [null, null, null, null]}, "third": {"300 K": [714, 516, 320, 139], "600 K": [814, 616, 418, 225], "900 K": [871, 673, 475, 279]}}, "conductivity_over_relaxation_time_1e18_per_ohm_m_s": {"300 K": [0.0042, 0.042, 0.41, 3.0], "600 K": [0.0017, 0.017, 0.16, 1.4], "900 K": [0.00092, 0.0092, 0.091, 0.83]}, "conductivity_over_relaxation_time_by_axis_1e18_per_ohm_m_s": {"best conducting": {"300 K": [0.0071, 0.071, 0.68, 5.0], "600 K": [0.0027, 0.027, 0.27, 2.3], "900 K": [0.0014, 0.014, 0.14, 1.3]}, "second": {"300 K": [0.0041, 0.041, 0.39, 2.8], "600 K": [0.0016, 0.016, 0.15, 1.3], "900 K": [null, null, null, null]}, "third": {"300 K": [0.0015, 0.015, 0.15, 1.1], "600 K": [0.00069, 0.0069, 0.068, 0.6], "900 K": [0.00044, 0.0044, 0.043, 0.41]}}, "fermi_level_below_the_valence_band_top_eV": {"300 K": [-0.15, -0.09, -0.03, 0.04], "600 K": [-0.39, -0.27, -0.15, -0.03], "900 K": [-0.65, -0.47, -0.29, -0.11]}, "conductivity_mass_in_electron_masses": {"300 K": [6.6, 6.7, 6.9, 9.4], "600 K": [17, 17, 17, 20], "900 K": [31, 31, 31, 34]}, "seebeck_mass_in_electron_masses": {"300 K": [5.0, 5.0, 5.0, 4.6], "600 K": [4.9, 4.9, 4.9, 4.7], "900 K": [4.9, 4.9, 4.9, 4.7]}, "highest_power_factor_over_relaxation_time_1e10_W_per_m_K2_s": {"300 K": 5.5, "600 K": 5.4, "900 K": 5.1}, "doping_at_that_power_factor_per_cm3": {"300 K": 4e+20, "600 K": 1e+21, "900 K": 1e+21}, "seebeck_coefficient_at_that_power_factor_microvolt_per_K": {"300 K": 185, "600 K": 196, "900 K": 247}, "gap_of_these_bands_eV": 2.82}, "ground_state": {"method": "r²SCAN", "program": "dft", "energy_above_hull_meV_per_atom": 0, "magnetic_order": "none"}, "notes_on_the_results": {"notes": ["The holes are so heavy that they may hop rather than move in bands, which the calculation assumes.", "The bands have a gap of 2.82 eV, against a gap of 2.82 eV without spin–orbit coupling.", "Within 0.3 eV of their top, the valence bands have maxima at the zone-boundary point k = (0.5, 0.5, 0) (one valley), at the zone-boundary point k = (0, 0, 0.5) (one valley, 0.03 eV lower), at the zone-boundary point k = (0.5, 0.5, 0.5) (one valley, 0.07 eV lower), at the zone-boundary point k = (0.5, 0.5, 0) (one valley, 0.14 eV lower) and further off at other points. Here k is in the reciprocal axes of the conventional cell. Valleys with a barrier of under 15 meV between them count as one. Where two bands cross, the interpolation can make the crossing look like a valley.", "The sums count the calculated bands' states within 1.2 eV of the band edges, with BoltzTraP2's limit on the Fermi function's argument (fd._FD_XMAX) set to 60. For the second set, our script finds the mean squared velocity at each energy in bins of 0.005 meV, on up to eight randomly shifted k-meshes.", "BoltzTraP2 interpolated the bands from 482 k-points that symmetry leaves distinct, and misses further points near the edges by about 1 meV. The crystal's lattice planes lie up to 9.6 Å apart, so each k-point near a band edge was put on a line of 16 across the zone, at right angles to those planes. As a check, the sums were repeated with lines of half as many, and with a Fourier series that is smoother from one line to the next, each time with other random shifts. That changes the given tables of Seebeck coefficients and conductivities by 5% or less, with a coefficient's size taken as at least 86 μV/K and at most 500. Any that it changes by over 5%, or doesn't give, is null, as is an axis's coefficient wherever its conductivity is. So is any mass or power factor that rests on one, or itself changes by over 10%, or whose best doping isn't settled.", "The highest power factor is sought among the dopings of 10¹⁷ to 10²¹ per cm³ that give the coefficient the carriers' own sign, and leave the Fermi level within 0.5 eV of the gap. At 600 and 900 K it is still rising at one of those limits."]}, "run_times": {"this_property": ["r²SCAN+SOC single point with band energies, 3 runs (18 atoms, 24 k-points): from 30 s (bands at 20 k-points) to 49 s (bands at 83 k-points) on 16 vCPUs, summing to 2.1 min.", "r²SCAN+SOC single point with band energies, 2 runs (18 atoms, 24 k-points): 84 s (bands at 181 k-points) and 2.2 min (bands at 182 k-points) on 16 vCPUs (Intel Xeon).", "BoltzTraP2, band interpolation and Boltzmann transport, 3 runs (18 atoms, 18 bands): from 27 s (482 irreducible k-points) to 32 s (270 irreducible k-points) on 4 vCPUs (Intel Xeon), summing to 89 s.", "BoltzTraP2, band interpolation and search for valleys (18 atoms, 18 bands, 125 irreducible k-points): 4 s on 4 vCPUs (AMD EPYC).", "Together these used 97 vCPU-minutes."]}}